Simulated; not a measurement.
{"formula": "CsMgFe2I8", "space_group": "P1", "property": "Bader charges", "method": {"name": "r²SCAN+U+rVV10 (U = 2.5 eV on Fe), with Bader's analysis of the density", "program": "our DFT code", "known_error": "In our tests on over 100 crystals, our DFT code's and VASP's mean charges of an element differed by 0.01 e in the median, and by about 0.3 e at most, in perchlorates, where our DFT code's match a calculation with all the electrons."}, "notes": ["Sites are numbered by element in the order of the structure's list, and are given only where an element's atoms differ by 0.05 e or more.", "A Bader charge is not an oxidation state: in a salt it's usually smaller, and in an alloy it also counts how the atoms share the space.", "Our own script averages the atoms' charges, and gives any maximum of the density on a bond between two like atoms of a non-metal or metalloid to those atoms.", "The values leave out spin–orbit coupling.", "The remaining notes are on the crystal's structure and ground state.", "In our tests on five chlorides and bromides, the gap in r²SCAN with a U was up to 1.5 eV too narrow.", "With spin–orbit coupling a gap in r²SCAN+U+rVV10 is usually too narrow, so it needn't be nearer the real one than the gap without.", "r²SCAN+U+rVV10 can choose the wrong magnetic order, or give one to a crystal that really has none.", "With a U, an order of the d orbitals can distort a crystal far more than it really does."], "caution": "The crystal's structure or ground state is in some doubt; see the notes after the results.", "structure": {"cell": {"a": 7.23, "b": 7.24, "c": 11.053, "alpha": 89.95, "beta": 71.25, "gamma": 60.18}, "sites": [["Cs", "1a", 0, 0, 0], ["Mg", "1a", 0.9851, 0.5068, 0.5292], ["Fe", "1a", 0.4894, 0.7553, 0.2675], ["Fe", "1a", 0.5023, 0.2459, 0.7549], ["I", "1a", 0.0996, 0.7789, 0.3418], ["I", "1a", 0.2112, 0.5738, 0.673], ["I", "1a", 0.3237, 0.3378, 0.0077], ["I", "1a", 0.4406, 0.1205, 0.3414], ["I", "1a", 0.5503, 0.8747, 0.6709], ["I", "1a", 0.6501, 0.6758, 0.0209], ["I", "1a", 0.782, 0.4381, 0.341], ["I", "1a", 0.9069, 0.2149, 0.6738]], "relaxed_in": "r²SCAN+U+rVV10 (U = 2.5 eV on Fe)", "starting_structure": "a calculated one from the Alexandria database"}, "values": {"mean_charges_e": {"Cs": 0.85, "Mg": 1.67, "Fe": 1.08, "I": -0.59}, "charges_of_unlike_sites_e": {"Fe1": 1.14, "Fe2": 1.02, "I1": -0.54, "I2": -0.68, "I3": -0.61, "I4": -0.54, "I5": -0.68, "I6": -0.43, "I7": -0.54, "I8": -0.68}, "mean_basin_volumes_Å3": {"Cs": 42.1, "Mg": 6.7, "Fe": 15.1, "I": 48.4}}, "ground_state": {"method": "r²SCAN+U+rVV10", "program": "our DFT code", "energy_above_hull_meV_per_atom": 68, "magnetic_order": "antiferromagnetic"}, "notes_on_the_results": {"notes": ["The remaining notes are on the crystal's structure and ground state.", "The crystal's relaxation began in space group R-3 with 12 atoms in the primitive cell, and didn't keep that symmetry.", "The ground state's band edges weren't searched for again with spin–orbit coupling, so its gap with that may be too wide."]}, "run_times": {"this_property": ["Our DFT code, r²SCAN+U+rVV10 single point with Bader charges (24 atoms, 45 k-points, spin-polarised): 11 min on 16 vCPUs (Intel Xeon)."]}}